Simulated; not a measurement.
{"formula": "ZnS", "space_group": "P6_3mc", "property": "barrier to an ion's migration", "of": {"ion": "Zn", "charge": 2, "mechanism": "vacancy", "path": "the easiest"}, "method": {"name": "HSE06 in a supercell, on paths from nudged elastic bands in the learned potential PET-MAD", "program": "The DFT code, with UPET 0.3.1 and ASE 3.30 for the paths", "known_error": "In our tests on 21 barriers of charged defects in insulators, nearly all of them vacancies, HSE06 missed the measured one by 0.16 eV on average and was too low in 17, where r²SCAN missed by 0.13 eV."}, "notes": ["The barrier is the least energy, above the lowest form of one isolated vacancy, at which the hops that were found join into an endless path. The energy to make the vacancy, its binding to other defects, and zero-point motion are left out.", "The supercell has 108 atoms and repeats every 11.4 Å, with the crystal's lattice held. The vacancy is made by removing Zn²⁺, against a uniform background charge, so no polaron goes with it. The lattice is r²SCAN's, and HSE06's own could give another barrier. The potential has no notion of charge, so its own energies may be those of another charge.", "The potential's own figures, the neighbours at the saddle and the size corrections come from structures that the learned potential PET-MAD relaxed and DFT didn't. The potential was trained on r²SCAN, and has no notion of charge.", "Each energy has its own size correction, for the strain between the defect and its periodic copies, which the potential finds in a cell of 324 atoms.", "HSE06 samples the supercell's whole zone with one special k-point.", "The limiting hop is that of DFT's path, and needn't be the one that sets the potential's own barrier.", "An element's sites are numbered in the order in which the structure lists them.", "The search follows a limited number of forms and hops, and can miss a lower path.", "Fixed settings of the search for hops, unless a run says otherwise: BFGS relaxes the defect's forms to 0.015 eV/Å or for 150 steps, whichever comes first. Each hop is first relaxed halfway along, in up to 5 of the roomiest ways past the atoms in between. Only hops that may bear on a barrier, and a few more, get a band, by one of those ways. Another way gets one only if its middle lies below that band's top, so a lower way can be missed. A band starts with 5 to 9 images between its ends, and has springs of 1 eV/Å² and the improved tangent. FIRE moves it to 0.3 eV/Å or for 25 steps, and then, with its top image climbing and looser limits for the others, to 0.04 eV/Å or for 80 steps. A band that passes a resting place is split there. A top image that hasn't settled is then moved on its own, by BFGS. A hop is given up if its ends relax to other places, if over 0.12 eV/Å is left on its top image, or if an atom jumps over 2.2 Å between images. In a larger cell BFGS relaxes each form and saddle to 0.01 eV/Å or for 110 steps, with a saddle kept from moving along its band. Any band still running 120 minutes into the search is stopped, and so is any relaxation at 180 minutes.", "Fixed settings of DFT's correction of a hop: it takes up to 10 quasi-Newton steps, which start from the potential's force constants and move no atom over 0.2 Å. They end once the next is predicted to change the energy by under 0.02 eV, or 0.06 after the last that is allowed, and that change is added. A saddle whose first forces reach 0.15 eV/Å (rms) is also tested by a step off it, if any step is left. HSE06 takes its own such steps after the semilocal functional's, from that one's geometry and force constants wherever it has settled the cell.", "The remaining notes are on the crystal's structure and ground state.", "The gap in r²SCAN is typically 20 to 30% too narrow, by our tests."], "caution": "Some of these results are doubtful; see the notes after them.", "structure": {"cell": {"a": 3.81, "c": 18.689}, "sites": [["Zn", "2a", 0, 0, 0], ["Zn", "2b", "1/3", "2/3", 0.1668], ["Zn", "2b", "1/3", "2/3", 0.8332], ["S", "2a", 0, 0, 0.1251], ["S", "2b", "1/3", "2/3", 0.2916], ["S", "2b", "1/3", "2/3", 0.9581]], "relaxed_in": "r²SCAN", "starting_structure": "a calculated one from the Materials Project"}, "values": {"barrier_eV": 1.19, "path_crosses_the_crystal": "in the ab plane", "hops_calculated_in_DFT": [{"between": "Zn3 and Zn2", "length_Å": 3.81, "direction": "along ⟨2 −2 1⟩", "saddle_above_the_lowest_form_eV": 1.19}, {"between": "Zn1 and Zn2", "length_Å": 3.81, "direction": "along ⟨2 −2 1⟩", "saddle_above_the_lowest_form_eV": 1.22}, {"between": "Zn1 and Zn1", "length_Å": 3.81, "direction": "along a", "saddle_above_the_lowest_form_eV": 1.22}, {"between": "Zn3 and Zn1", "length_Å": 3.81, "direction": "along ⟨2 −2 1⟩", "saddle_above_the_lowest_form_eV": 1.23}, {"between": "Zn3 and Zn3", "length_Å": 3.81, "direction": "along a", "saddle_above_the_lowest_form_eV": 1.24}, {"between": "Zn2 and Zn2", "length_Å": 3.81, "direction": "along a", "saddle_above_the_lowest_form_eV": 1.24}], "energy_above_the_lowest_form_eV": {"Zn3": 0.0, "Zn1": 0.0, "Zn2": 0.02}, "neighbours_of_the_moving_ion": {"at_the_limiting_saddle": "1 S at 2.21 Å, 4 more S at 2.60 to 2.67 Å and 2 Zn at 3.02 Å", "nearest_other_atom_there": "S at 3.52 Å", "nearest_S_there_had_they_not_moved": "1.93 Å", "nearest_S_when_it_is_on_its_lattice_site": "4 at 2.33 Å"}, "size_correction_in_the_barrier_eV": 0.04, "by_the_learned_potential_alone": {"barrier_eV": 1.19, "energies_along_the_limiting_hop_without_size_correction_eV": [0.0, 0.21, 0.68, 1.1, 1.23, 1.02, 0.59, 0.21, 0.03], "limiting_hop_bows_by_Å": 0.6}}, "ground_state": {"method": "r²SCAN", "program": "dft", "energy_above_hull_meV_per_atom": 0, "magnetic_order": "none"}, "notes_on_the_results": {"notes": ["As the potential relaxes it, without DFT, the vacancy is lowest at Zn3. It is as low at Zn1 and 0.03 eV higher at Zn2.", "For the lowest vacancy, the limiting saddle, the other forms and 3 of the other saddles, DFT's energy is that of a structure which the potential relaxed and DFT didn't, since DFT's forces on it were already small.", "For comparison, r²SCAN by the DFT code puts the limiting saddle 1.21 eV above the same form of the vacancy, with the same correction for the cell's size, where HSE06 has 1.19. r²SCAN's forces were already small for the vacancy and the saddle, which it left as the potential had relaxed them.", "On the vacancy and the saddle as the potential had relaxed them, HSE06 found forces of 0.04 and 0.04 eV/Å (rms), for which the change from relaxing, under 0.02 eV, was only estimated.", "Of 9 candidate hops, the potential has a finished band for 6. Those with no finished band include one from Zn3 to Zn1, of 5.39 Å, whose roughly relaxed middle lies at 2.01 eV.", "HSE06's barrier was sought only for the easiest path. In the semilocal functional, the easiest path takes 1.21 eV, and joining hops into one network in all three directions takes 1.25 eV, by a calculation that rests partly on structures which only the potential relaxed.", "In the supercell the potential has 1.13 eV for the saddle that limits its own easiest path, and on the same structures, with no atom moved, a second potential, PET-OMat, has 1.11 eV."]}, "run_times": {"this_property": ["HSE06 single point (12 atoms, 25 k-points): 11 s on 16 vCPUs (AMD EPYC).", "HSE06 single point, 9 runs (107 atoms, 1 k-point, charged cell): 92 s to 1.8 min each on 32 vCPUs (AMD EPYC), summing to 15 min.", "r²SCAN single point (12 atoms, 25 k-points): 7 s on 4 vCPUs (AMD EPYC).", "r²SCAN single point, 11 runs (107 atoms, 1 k-point, charged cell): 13 to 21 s each on 16 vCPUs (AMD EPYC), summing to 3.2 min.", "The learned potential PET-MAD, relaxations and nudged elastic bands for a vacancy's hops, then single points of the smaller cell in PET-OMat (107 atoms, at least 6 paths, minima and saddles relaxed again with 323 atoms): 4.8 min on 16 vCPUs (AMD EPYC).", "The learned potential PET-MAD, finite-difference Hessian to precondition DFT's steps, 9 runs (107 atoms): 71 to 98 s each on 4 vCPUs (Intel Xeon), summing to 14 min.", "Together these used 11 vCPU-hours."]}}